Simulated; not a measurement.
{"material": "amorphous ZrO₂", "defect": "interstitial Fe", "method": "These results are calculated by density functional theory, in the hybrid HSE06 unless a key names another functional. The film is modelled by 6 periodic cells, with no surface, which were chosen from 12 for a low energy and a wide gap. First the learned potential PET-MAD-S 1.6 quenched them from the melt at about 70 K/ps, with springs to keep hot anions from pairing. r²SCAN then aged each by keeping whichever of over 100 local disturbances lowered it, and r²SCAN+rVV10 relaxed it to zero stress. Plain r²SCAN then relaxed its atoms once more. Each site is a random hollow of a cell. The film only relaxes about the defect, and isn't melted or annealed with it, so an impurity that was there during growth may be bonded otherwise. The search can move the defect by a bond or more, and to another place at each charge. Our plane-wave PAW DFT code relaxed each charge at fixed volume and spin, first in r²SCAN (500 eV) from distorted starts and from the neighbouring charges' structures, and then in HSE06 (450 eV) from the best of those, at Γ. Spin–orbit coupling and zero-point motion are left out. Charged cells have Kumagai and Oba's correction, and vertical levels that of Gake et al., both in our own code, with the film's dielectric constants from perturbation theory in r²SCAN, at Γ in one to three of its cells.", "known_error": "In our tests, mostly on vacancies, H and main-group guests in oxides and nitrides, a site's thermodynamic level in HSE06 moved by 0.05 eV in VASP at the same structures (root mean square), by 0.2 in a cell four times as large, and by 0.2 with 60% more starts, which moved a mean of six sites by 0.1. Most hardly moved, and a few by 1 eV or more. Those starts moved HSE06's vertical levels by 0.4 eV, and formation energies in both HSE06 and r²SCAN by 0.2, apart from two sites in Si₃N₄. Where we compared them, HSE06's gaps of such cells lay from about 1.5 eV under measured ones (SiO₂ and AlN) to about 1 over (Nb₂O₅), so whether a level near an edge is in a real film's gap isn't settled.", "check_against_measurements": "In HSE06, eleven vertical levels in amorphous oxides were 0.9 eV from measured absorption, photoemission and detrapping energies (root mean square), which misses our bar of 0.6, though an absorption also has the attraction that these leave out. The error in a change was 1.2 eV, against 2.1 for predicting none. HSE06's thermodynamic levels in two silicate glasses failed against redox potentials in melts: under 80% of pairs were in order, and changes were worse than predicting none. A melt compensates each charge and these cells don't, and the errors follow the defect's charge, by about 1 eV for each unit.", "definitions": "A level is the Fermi level at which two relaxed charges are equal in energy, whatever barrier lies between them. A vertical level keeps the atoms of its first charge, and has no attraction between electron and hole. Each method's edges are its own highest filled and lowest empty levels of the same cell with nothing added. They can be tail states, and they and the film's own traps can lie on the miscoordinated atoms that a fast quench leaves. U is the level at which a charge gains an electron less that at which it loses one. It is given only at sites where every carrier is on or beside the defect, and the spin on the Fe changes in both steps with no bond between anions made or broken, so its mean needn't be the difference of the mean levels. A carrier counts as spread if under about half of it lies in a sphere of 15 atoms' volume. So small a cell can't hold a shallow, hydrogen-like state. A state with no unpaired electron is spin-restricted. Each method has its own state of each charge, which is the lowest that it found, except that one with a spread carrier has to be 0.7 eV lower to count, and one with a carrier trapped elsewhere 0.5 eV. Charges that weren't tried can be lower, as the film itself can trap further carriers. A bond is any contact within 0.45 Å of the covalent radii's sum that no third atom bridges at over 80°. Formation energies have the Fermi level at the method's own valence edge, and exchange atoms with bcc Fe. They leave out what the glass itself gained, where undoing the defect shows a gain. If the Fe held all the change, its formal valence would be the charge. An atom's spin or share is that in its Voronoi cell.", "charges_tried": ["+4", "+3", "+2", "+1", "0"], "site": "5 of 6", "place_angstrom": [4.82, 9.08, 7.15], "the_host_cells_atoms_by_number_of_bonds_in_r2scan": {"O": {"2": 2, "3": 42, "4": 27, "5": 1}, "Zr": {"5": 1, "6": 13, "7": 16, "8": 6}}, "structure_before_relaxing_made_from_the_r2scan_host": {"lattice_angstrom": [[11.204, 0.225, 0.148], [0.222, 10.818, -0.21], [0.147, -0.21, 11.094]], "positions_angstrom": {"O1": [10.89, 10.2, 6.5], "O2": [0.36, 4.47, 8.98], "O3": [2.7, 1.7, 4.26], "O4": [1.97, 10.28, 7.81], "O5": [10.08, 2.82, 10.54], "O6": [5.48, 2.83, 4.78], "O7": [5.04, 0.45, 3.21], "O8": [6.17, 8.89, 4.09], "O9": [1.92, 9.09, 10.5], "O10": [4.14, 3.15, 9.76], "O11": [0.84, 1.11, 2.37], "O12": [7.77, 1.85, 2.73], "O13": [2.63, 1.55, 0.39], "O14": [1.19, 3.8, 0.32], "O15": [4.67, 7.08, 9.78], "O16": [3.24, 2.9, 6.46], "O17": [1.28, 7.68, 4.29], "O18": [2.52, 5.21, 7.84], "O19": [7.47, 0.06, 6.06], "O20": [2.7, 5.44, 1.47], "O21": [10.28, 1.81, 4.56], "O22": [6.87, 7.38, 0.7], "O23": [0.3, 4.13, 6.04], "O24": [10.19, 2.56, 7.76], "O25": [10.8, 9.93, 1.43], "O26": [4.38, 7.54, 1.71], "O27": [7.12, 6.85, 3.22], "O28": [11.03, 7.25, 10.78], "O29": [4.79, 0.23, 5.97], "O30": [9.69, 4.94, 4.52], "O31": [9.7, 10.87, 9.05], "O32": [9.7, 5.46, 0.85], "O33": [10.07, 2.91, 2.05], "O34": [9.14, 7.84, 1.9], "O35": [2.51, 10.11, 5.38], "O36": [2.15, 5.13, 4.26], "O37": [9.0, 8.88, 10.55], "O38": [9.23, 0.97, 0.76], "O39": [6.36, 2.26, 7.9], "O40": [8.51, 8.19, 6.68], "O41": [6.8, 10.05, 9.03], "O42": [8.43, 10.26, 3.4], "O43": [9.81, 7.74, 4.38], "O44": [4.18, 0.34, 8.48], "O45": [7.2, 5.64, 5.64], "O46": [0.42, 6.78, 6.59], "O47": [3.89, 7.79, 4.62], "O48": [4.35, 9.53, 10.66], "O49": [1.83, 1.82, 8.64], "O50": [10.95, 10.18, 3.94], "O51": [1.6, 7.66, 1.62], "O52": [2.91, 10.03, 2.82], "O53": [8.48, 4.42, 7.31], "O54": [7.82, 2.66, 5.45], "O55": [4.72, 5.53, 3.45], "O56": [4.66, 5.13, 5.95], "O57": [5.74, 7.42, 6.9], "O58": [7.32, 7.23, 9.29], "O59": [0.99, 1.46, 6.32], "O60": [2.79, 7.69, 7.61], "O61": [0.53, 0.34, 10.2], "O62": [7.14, 1.96, 10.75], "O63": [0.31, 8.46, 8.47], "O64": [6.81, 9.99, 0.74], "O65": [9.6, 6.25, 8.82], "O66": [7.54, 4.67, 2.09], "O67": [2.15, 6.25, 10.26], "O68": [5.98, 4.94, 8.21], "O69": [3.77, 3.03, 2.38], "O70": [11.19, 6.23, 2.79], "O71": [7.97, 4.44, 10.28], "O72": [5.27, 4.54, 0.44], "Zr73": [6.42, 3.89, 6.37], "Zr74": [3.07, 7.94, 0.08], "Zr75": [6.74, 1.24, 4.27], "Zr76": [5.82, 5.89, 1.76], "Zr77": [6.13, 8.51, 10.31], "Zr78": [9.62, 4.12, 9.04], "Zr79": [8.42, 3.24, 0.89], "Zr80": [3.2, 1.03, 2.34], "Zr81": [0.26, 2.06, 0.53], "Zr82": [7.96, 0.06, 10.62], "Zr83": [11.11, 0.8, 8.26], "Zr84": [11.08, 8.49, 2.81], "Zr85": [0.84, 6.49, 8.65], "Zr86": [8.92, 6.85, 10.73], "Zr87": [10.99, 9.47, 10.43], "Zr88": [6.07, 3.49, 9.68], "Zr89": [9.68, 0.8, 2.75], "Zr90": [4.27, 6.28, 7.85], "Zr91": [3.67, 3.69, 4.51], "Zr92": [6.09, 0.3, 7.6], "Zr93": [0.67, 5.75, 0.69], "Zr94": [7.34, 8.83, 2.36], "Zr95": [0.93, 0.61, 4.47], "Zr96": [1.55, 3.49, 7.53], "Zr97": [9.26, 9.5, 5.44], "Zr98": [7.84, 6.55, 7.5], "Zr99": [3.29, 3.73, 0.51], "Zr100": [2.96, 0.88, 6.88], "Zr101": [2.69, -0.08, 9.9], "Zr102": [9.7, 3.31, 5.79], "Zr103": [1.42, 8.63, 6.53], "Zr104": [9.01, 5.92, 2.86], "Zr105": [5.75, 6.85, 4.9], "Zr106": [2.85, 6.77, 3.14], "Zr107": [4.32, 9.78, 4.24], "Zr108": [0.25, 5.83, 4.84], "Fe109": [4.82, 9.08, 7.15]}}, "gap_in_hse06_ev": 5.26, "gap_in_r2scan_ev": 4.09, "levels": [{"charges": "+4/+3", "above_valence_edge_in_hse06_ev": 0.28, "below_conduction_edge_in_hse06_ev": 4.98, "above_valence_edge_in_r2scan_ev": 0.03}, {"charges": "+3/+2", "above_valence_edge_in_hse06_ev": 2.02, "below_conduction_edge_in_hse06_ev": 3.24, "above_valence_edge_in_r2scan_ev": 1.48}, {"charges": "+2/+1", "above_valence_edge_in_hse06_ev": 3.67, "below_conduction_edge_in_hse06_ev": 1.59, "above_valence_edge_in_r2scan_ev": 2.51}, {"charges": "+1/0", "above_valence_edge_in_hse06_ev": 4.5, "below_conduction_edge_in_hse06_ev": 0.76, "above_valence_edge_in_r2scan_ev": 3.52}], "vertical_levels": [{"from_charge": "+4", "to_charge": "+3", "above_valence_edge_in_hse06_ev": 1.65, "below_conduction_edge_in_hse06_ev": 3.61}, {"from_charge": "+3", "to_charge": "+2", "above_valence_edge_in_hse06_ev": 3.37, "below_conduction_edge_in_hse06_ev": 1.89}, {"from_charge": "+2", "to_charge": "+3", "above_valence_edge_in_hse06_ev": 0.7, "below_conduction_edge_in_hse06_ev": 4.56}, {"from_charge": "+2", "to_charge": "+1", "above_valence_edge_in_hse06_ev": 4.67, "below_conduction_edge_in_hse06_ev": 0.59}, {"from_charge": "+1", "to_charge": "+2", "above_valence_edge_in_hse06_ev": 2.39, "below_conduction_edge_in_hse06_ev": 2.87}, {"from_charge": "0", "to_charge": "+1", "above_valence_edge_in_hse06_ev": 3.67, "below_conduction_edge_in_hse06_ev": 1.59}], "u_by_charge_in_hse06_ev": {"+3": 1.73, "+2": 1.65, "+1": 0.84}, "states_in_hse06": [{"charge": "+4", "unpaired_electrons": 4, "carriers": "on or beside the defect", "lowest_of_the_charges_tried_at_fermi_levels": "below 0.28 eV", "formation_energy_in_r2scan_ev": -4.84, "correction_included_in_hse06_ev": 1.82, "bonds_of_the_added_Fe": "O at 1.71, O at 1.77, O at 2.04, O at 2.04, O at 2.06 Å", "atoms_with_most_spin": [{"atom": "Fe109", "spin": 3.55}, {"atom": "O60", "spin": 0.16, "from_the_added_atom_angstrom": 1.8, "bonds": "Fe at 1.77, Zr at 2.11, Zr at 2.56 Å"}, {"atom": "O15", "spin": 0.13, "from_the_added_atom_angstrom": 2.0, "bonds": "Fe at 2.04, Zr at 2.06, Zr at 2.21, Zr at 2.42 Å"}], "other_minima": [{"uncorrected_energy_over_this_in_hse06_ev": -0.32, "unpaired_electrons": 6, "carriers": "some trapped elsewhere in the film"}], "unpaired_electrons_tried_in_either_method": [0, 2, 4, 6], "starts": {"HSE06": 2, "r²SCAN": 25}, "largest_force_ev_per_angstrom": 0.046, "relaxed_positions_of_atoms_that_moved_over_0.15_angstrom": {"O2": [0.32, 4.32, 9.07], "O5": [9.96, 2.74, 10.61], "O6": [5.5, 2.98, 4.78], "O9": [1.96, 9.28, 10.68], "O10": [4.08, 3.93, 9.53], "O11": [1.0, 1.27, 2.33], "O13": [2.99, 1.61, 0.28], "O15": [4.69, 7.05, 9.3], "O18": [2.15, 5.24, 7.65], "O20": [2.82, 5.56, 1.35], "O22": [7.08, 7.2, 0.75], "O26": [4.68, 7.6, 1.02], "O29": [4.86, 0.39, 5.87], "O38": [9.05, 0.88, 0.81], "O44": [4.14, -0.09, 8.26], "O45": [7.06, 5.9, 5.86], "O47": [3.87, 7.87, 4.42], "O48": [4.28, 9.25, 10.02], "O49": [2.07, 1.78, 8.62], "O52": [2.88, 10.19, 2.84], "O55": [4.73, 5.69, 3.4], "O57": [5.49, 8.39, 6.79], "O60": [3.05, 7.75, 7.42], "O62": [7.04, 1.81, 10.71], "O63": [0.48, 8.42, 8.55], "O64": [6.75, 9.83, 0.72], "O67": [2.13, 6.21, 10.1], "O69": [3.61, 3.18, 2.43], "O71": [7.89, 4.27, 10.25], "O72": [5.35, 4.28, 0.51], "Zr74": [2.97, 7.88, -0.07], "Zr76": [5.9, 5.77, 1.72], "Zr77": [6.11, 8.24, 10.49], "Zr79": [8.26, 3.02, 0.92], "Zr80": [3.24, 1.18, 2.33], "Zr82": [7.9, -0.09, 10.56], "Zr85": [0.61, 6.4, 8.62], "Zr90": [4.05, 5.5, 8.1], "Zr96": [1.36, 3.37, 7.52], "Zr98": [8.01, 6.54, 7.6], "Fe109": [4.41, 8.67, 8.08]}}, {"charge": "+3", "unpaired_electrons": 5, "carriers": "on or beside the defect", "lowest_of_the_charges_tried_at_fermi_levels": "above 0.28 eV and below 2.02 eV", "formation_energy_in_r2scan_ev": -4.81, "correction_included_in_hse06_ev": 1.16, "bonds_of_the_added_Fe": "O at 1.85, O at 1.89, O at 2.02, O at 2.05, O at 2.28 Å", "atoms_with_most_spin": [{"atom": "Fe109", "spin": 4.17}, {"atom": "O60", "spin": 0.23, "from_the_added_atom_angstrom": 1.8, "bonds": "Fe at 1.85, Zr at 2.04, Zr at 2.45 Å"}, {"atom": "O57", "spin": 0.21, "from_the_added_atom_angstrom": 1.9, "bonds": "Fe at 1.89, Zr at 2.14, Zr at 2.45, Zr at 2.84 Å"}, {"atom": "O15", "spin": 0.14, "from_the_added_atom_angstrom": 2.0, "bonds": "Fe at 2.02, Zr at 2.09, Zr at 2.23, Zr at 2.28 Å"}], "unpaired_electrons_tried_in_either_method": [1, 3, 5], "starts": {"HSE06": 3, "r²SCAN": 19}, "largest_force_ev_per_angstrom": 0.023, "relaxed_positions_of_atoms_that_moved_over_0.15_angstrom": {"O2": [0.31, 4.34, 9.05], "O9": [1.94, 9.24, 10.62], "O10": [4.1, 4.01, 9.53], "O11": [0.99, 1.25, 2.31], "O13": [2.96, 1.62, 0.25], "O15": [4.6, 7.07, 9.43], "O18": [2.18, 5.22, 7.68], "O20": [2.81, 5.55, 1.34], "O22": [7.07, 7.2, 0.8], "O26": [4.66, 7.59, 1.12], "O29": [4.88, 0.34, 5.88], "O38": [9.08, 0.89, 0.79], "O39": [6.21, 2.24, 7.93], "O44": [4.15, -0.21, 8.21], "O47": [3.9, 7.87, 4.44], "O48": [4.33, 9.33, 10.22], "O49": [2.16, 1.78, 8.61], "O57": [5.72, 7.66, 6.93], "O60": [3.01, 7.72, 7.42], "O67": [2.08, 6.24, 10.13], "O69": [3.61, 3.17, 2.4], "O72": [5.35, 4.3, 0.53], "Zr74": [2.97, 7.89, -0.05], "Zr77": [6.09, 8.26, 10.59], "Zr79": [8.28, 3.05, 0.92], "Zr82": [7.89, -0.07, 10.58], "Zr85": [0.59, 6.41, 8.62], "Zr90": [4.08, 5.61, 8.03], "Zr96": [1.4, 3.36, 7.53], "Fe109": [4.51, 8.56, 8.08]}}, {"charge": "+2", "unpaired_electrons": 4, "carriers": "on or beside the defect", "lowest_of_the_charges_tried_at_fermi_levels": "above 2.02 eV and below 3.67 eV", "formation_energy_in_r2scan_ev": -3.33, "correction_included_in_hse06_ev": 0.63, "bonds_of_the_added_Fe": "O at 2.05, O at 2.06, O at 2.12, O at 2.21, O at 2.30, O at 2.40 Å", "atoms_with_most_spin": [{"atom": "Fe109", "spin": 3.67}], "other_minima": [{"uncorrected_energy_over_this_in_hse06_ev": 0.18, "unpaired_electrons": 4}], "unpaired_electrons_tried_in_either_method": [0, 2, 4], "starts": {"HSE06": 3, "r²SCAN": 17}, "largest_force_ev_per_angstrom": 0.013, "relaxed_positions_of_atoms_that_moved_over_0.15_angstrom": {"O10": [4.1, 3.35, 9.72], "O15": [4.6, 7.02, 9.53], "O18": [2.33, 5.28, 7.75], "O20": [2.82, 5.54, 1.35], "O22": [7.09, 7.21, 0.77], "O26": [4.68, 7.6, 1.17], "O38": [9.02, 0.86, 0.78], "O41": [6.73, 9.91, 8.93], "O44": [4.16, 0.12, 8.37], "O47": [3.93, 7.82, 4.46], "O48": [4.34, 9.37, 10.24], "O60": [3.11, 7.82, 7.36], "O62": [7.06, 1.82, 10.66], "O63": [0.45, 8.42, 8.52], "O64": [6.78, 9.84, 0.75], "O72": [5.36, 4.37, 0.51], "Zr74": [3.0, 7.87, -0.06], "Zr77": [6.08, 8.21, 10.55], "Zr79": [8.31, 3.04, 0.86], "Zr82": [7.88, -0.1, 10.55], "Zr85": [0.61, 6.4, 8.63], "Zr90": [4.17, 6.03, 7.74], "Fe109": [4.73, 8.84, 8.13]}}, {"charge": "+1", "unpaired_electrons": 3, "carriers": "on or beside the defect", "lowest_of_the_charges_tried_at_fermi_levels": "above 3.67 eV and below 4.50 eV", "formation_energy_in_r2scan_ev": -0.82, "correction_included_in_hse06_ev": 0.26, "bonds_of_the_added_Fe": "O at 1.94, O at 2.00, O at 2.10, Zr at 2.94 Å", "atoms_with_most_spin": [{"atom": "Fe109", "spin": 3.12}, {"atom": "Zr92", "spin": -0.13, "from_the_added_atom_angstrom": 2.7, "bonds": "O at 2.01, O at 2.03, O at 2.05, O at 2.11, O at 2.21 Å"}], "other_minima": [{"uncorrected_energy_over_this_in_hse06_ev": 0.16, "unpaired_electrons": 3}], "unpaired_electrons_tried_in_either_method": [1, 3, 5], "starts": {"HSE06": 4, "r²SCAN": 17}, "largest_force_ev_per_angstrom": 0.014, "relaxed_positions_of_atoms_that_moved_over_0.15_angstrom": {"O10": [4.11, 3.37, 9.71], "O18": [2.37, 5.26, 7.8], "O29": [4.85, 0.42, 5.89], "O44": [4.18, 0.05, 8.39], "O48": [4.33, 9.43, 10.52], "O60": [3.09, 7.78, 7.41], "Zr85": [0.63, 6.41, 8.66], "Zr90": [4.2, 6.07, 7.87], "Fe109": [4.79, 8.96, 7.73]}}, {"charge": "0", "unpaired_electrons": 2, "carriers": "on or beside the defect", "lowest_of_the_charges_tried_at_fermi_levels": "above 4.50 eV", "formation_energy_in_r2scan_ev": 2.7, "bonds_of_the_added_Fe": "O at 2.02, O at 2.02, O at 2.11, Zr at 2.67, Zr at 2.99 Å", "atoms_with_most_spin": [{"atom": "Fe109", "spin": 2.68}, {"atom": "Zr92", "spin": -0.34, "from_the_added_atom_angstrom": 2.7, "bonds": "O at 2.02, O at 2.04, O at 2.12, O at 2.15, O at 2.25, Fe at 2.67 Å"}, {"atom": "Zr77", "spin": -0.1, "from_the_added_atom_angstrom": 3.0, "bonds": "O at 2.03, O at 2.07, O at 2.13, O at 2.15, O at 2.18, O at 2.24, Fe at 2.99 Å"}], "other_minima": [{"uncorrected_energy_over_this_in_hse06_ev": 0.05, "unpaired_electrons": 4}, {"uncorrected_energy_over_this_in_hse06_ev": 0.45, "unpaired_electrons": 2, "carriers": "some trapped elsewhere in the film"}], "unpaired_electrons_tried_in_either_method": [0, 2, 4], "starts": {"HSE06": 5, "r²SCAN": 16}, "largest_force_ev_per_angstrom": 0.021, "relaxed_positions_of_atoms_that_moved_over_0.15_angstrom": {"O29": [4.82, 0.38, 5.91], "O44": [4.16, 0.13, 8.45], "O60": [3.03, 7.78, 7.42], "Zr85": [0.68, 6.42, 8.67], "Zr90": [4.22, 6.13, 7.86], "Zr92": [6.22, 0.22, 7.54], "Fe109": [4.71, 9.04, 7.66]}}]}